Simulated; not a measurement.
{"formula": "CeNiC2", "space_group": "Amm2", "property": "electric field gradients and quadrupole couplings", "method": {"name": "r²SCAN", "program": "our DFT code", "known_error": "In our tests on 74 crystals, none a known magnet or with a U, 83 quadrupole couplings lay typically 10% from the measured ones, but small ones can be far off, and in four salts with nearly degenerate d orbitals Fe's Mössbauer splittings were mostly 1.6 to 3 times too large."}, "notes": ["The gradients are for atoms at rest. Vzz is the tensor's principal value of largest size. A coupling is the size of eQVzz/h, for the isotope's tabulated quadrupole moment Q (Stone, IAEA, INDC(NDS)-0833, 2021).", "Spin–orbit coupling is left out, which can move the gradients at and beside Ce. In our tests it moved some heavy elements' by next to nothing, and Bi's in Bi₂Se₃ by over half.", "The gradient at Ni is less sure than the known error says. In our repeats of gradients over 0.3 × 10²¹ V/m² that passed our other checks, our DFT code's and VASP's sizes differed by over a quarter at 17 of 48 sites of Ni and 12 of 44 of Ir, against 4% of all others.", "The gradients are those of the magnetic state, whose order, uneven filling of the orbitals or slight distortion can give a site a gradient or an asymmetry that the structure's symmetry forbids. Where it makes a site's atoms differ, the largest is given. An NQR line leaves out the hyperfine field of that order, which would split it.", "The remaining notes are on the crystal's structure and ground state.", "r²SCAN leaves the 4f electron of trivalent Ce at the Fermi level, which can make an insulator a metal. A partly filled 4f shell has several states in r²SCAN, and a calculation can end in one that is up to 0.1 eV per atom above the lowest.", "r²SCAN can give a metal moments that are too large, or that the real one lacks, and can choose the wrong order."], "caution": "Some of these results are doubtful; see the notes after them.", "structure": {"cell": {"a": 3.87, "b": 4.506, "c": 6.047}, "sites": [["Ce", "2a", 0, 0, 0], ["Ni", "2b", 0.5, 0, 0.3943], ["C", "4e", 0.5, 0.1524, 0.7036]], "relaxed_in": "r²SCAN", "starting_structure": "a calculated one from the Materials Project"}, "values": {"sites": {"Ce": {"Vzz_1e21_V_per_m2": null}, "Ni": {"Vzz_1e21_V_per_m2": 1.42, "asymmetry": 0.21, "Vzz_axis": "along a", "isotope": "61Ni", "quadrupole_coupling_size_MHz": 5.57, "highest_NQR_line_MHz": 2.81}, "C": {"Vzz_1e21_V_per_m2": -2.76, "asymmetry": 0.15}}}, "ground_state": {"method": "r²SCAN", "program": "our DFT code", "energy_above_hull_meV_per_atom": 0, "magnetic_order": "antiferromagnetic", "kind_of_order_is_decided_in_this_method": false}, "notes_on_the_results": {"notes": ["In 10²¹ V/m², Vzz comes out as +6.22 (asymmetry 0.73) at Ce. That isn't given as a value, since the f shell may be partly filled, and this calculation can't be relied on for which of its orbitals are filled.", "By Löwdin's projections, Ni's d orbitals hold 8.67 electrons, and dxy + dx²−y² − (dxz + dyz)/2 − dz² is −0.30, with z along the axis of Vzz. These counts move charge from anions to cations, so they compare only between sites with like neighbours, and to about 0.03 electron. A positive imbalance makes Vzz more positive, but uneven p orbitals, which aren't counted, often outweigh it.", "At C, a coarser mesh of k-points may change the gradient by up to a quarter, or by 0.04 × 10²¹ V/m² where it is small.", "The remaining notes are on the crystal's structure and ground state.", "Learned potentials relaxed some other structures of this formula and put them higher, and DFT didn't calculate them, so one may still be lower.", "The magnetic order is undecided, since the states that were compared may fill their orbitals differently."]}, "run_times": {"this_property": ["Our DFT code, r²SCAN single point with electric field gradients, 2 runs (8 atoms, spin-polarised): 60 s (2,025 k-points) and 68 s (3,888 k-points) on 16 vCPUs (AMD EPYC).", "Our DFT code, r²SCAN single point (8 atoms, 1,008 k-points, spin-polarised): 31 s on 16 vCPUs (AMD EPYC).", "Together these used 42 vCPU-minutes."]}}